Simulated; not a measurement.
{"formula": "HfCoSi3", "space_group": "Cmmm", "property": "Bader charges", "method": {"name": "r²SCAN, with Bader's analysis of the density", "program": "our DFT code", "known_error": "In our tests on over 100 crystals, our DFT code's and VASP's mean charges of an element differed by 0.01 e in the median, and by about 0.3 e at most, in perchlorates, where our DFT code's match a calculation with all the electrons."}, "notes": ["Sites are numbered by element in the order of the structure's list, and are given only where an element's atoms differ by 0.05 e or more.", "A Bader charge is not an oxidation state: in a salt it's usually smaller, and in an alloy it also counts how the atoms share the space.", "Our own script averages the atoms' charges, and gives any maximum of the density on a bond between two like atoms of a non-metal or metalloid to those atoms.", "Electrons between the atoms, as in an electride, count as an atom's unless the density has a maximum there.", "The values leave out spin–orbit coupling.", "The remaining notes are on the crystal's structure and ground state.", "r²SCAN puts the magnetic metals Cr, Fe and Co too low in energy beside many of their compounds, so one that has been made can seem unstable, most of all where that element is among its competing phases."], "structure": {"cell": {"a": 3.818, "b": 20.381, "c": 3.752}, "sites": [["Hf", "4i", 0, 0.1713, 0], ["Co", "4j", 0, 0.3866, 0.5], ["Si", "4i", 0, 0.442, 0], ["Si", "4j", 0, 0.0584, 0.5], ["Si", "4j", 0, 0.2823, 0.5]], "relaxed_in": "r²SCAN", "starting_structure": "a calculated one from the Alexandria database"}, "values": {"mean_charges_e": {"Hf": 1.7, "Co": -1.53, "Si": -0.05}, "charges_of_unlike_sites_e": {"Si1": 0.31, "Si2": 0.21, "Si3": -0.68}, "mean_basin_volumes_Å3": {"Hf": 13.6, "Co": 14.8, "Si": 14.9}}, "ground_state": {"method": "r²SCAN", "program": "our DFT code", "energy_above_hull_meV_per_atom": 35, "magnetic_order": "none"}, "run_times": {"this_property": ["Our DFT code, r²SCAN single point with Bader charges (10 atoms, 640 k-points): 61 s on 4 vCPUs (AMD EPYC)."]}}